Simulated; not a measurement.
{"material": "amorphous Ti₅₀Ta₃₀Zr₂₀ oxide", "nominal_atomic_percent": {"O": 68.25, "Ta": 9.52, "Ti": 15.87, "Zr": 6.35}, "how_its_cells_were_made": "The learned potential PET-MAD-S 1.6 cooled 6 melts of about 101 atoms (starting temperature 3600 to 4300 K) at 79 to 94 K/ps, with its pressure corrected to DFT's, to 45% of their starting temperature, and then to 300 K in a few ps. VASP, in r²SCAN+rVV10 without spin, then relaxed each glass's atoms and volume at 0 K. Springs kept the hot anions from pairing. So fast a quench leaves more disorder than a real glass has, and the composition may really crystallise or unmix.", "cell": "Number 6 of 6. One cell's values scatter about the glass's.", "atoms_in_the_cell": {"O": 69, "Ta": 10, "Ti": 16, "Zr": 6}, "structure": {"method": "A learned potential's quench, last relaxed in r²SCAN+rVV10 by our DFT code.", "cubic_cell_side_angstrom": 10.856, "positions_angstrom": {"O": [[2.03, 4.69, 0.08], [6.47, 6.76, 1.81], [3.61, 4.4, 4.27], [0.54, 1.52, 2.02], [2.77, 5.81, 6.66], [0.36, 5.18, 7.16], [10.09, 9.04, 10.39], [0.69, 0.37, 8.72], [1.52, 8.36, 6.79], [3.07, 0.25, 7.06], [3.2, 2.88, 1.98], [8.1, 0.6, 6.67], [5.84, 6.49, 5.04], [0.69, 7.11, 9.09], [3.27, 3.78, 8.64], [6.24, 4.29, 3.46], [10.03, 0.26, 3.7], [1.51, 2.01, 10.5], [4.51, 8.7, 2.78], [8.72, 9.36, 5.3], [1.07, 3.53, 3.73], [5.12, 4.55, 6.65], [8.98, 2.71, 3.27], [9.41, 2.89, 0.51], [2.56, 10.72, 1.65], [8.97, 5.79, 9.1], [0.06, 0.77, 5.98], [9.25, 8.21, 7.62], [5.52, 10.81, 1.66], [4.1, 8.59, 7.83], [4.31, 9.91, 4.97], [9.56, 6.86, 0.29], [6.73, 8.45, 8.45], [8.51, 0.05, 1.72], [6.83, 8.88, 3.4], [7.18, 2.94, 5.29], [2.34, 0.93, 3.98], [4.8, 4.02, 10.62], [8.39, 10.42, 8.78], [3.31, 6.8, 9.5], [5.84, 5.94, 9.0], [4.01, 5.9, 1.49], [7.51, 8.98, 0.5], [2.27, 2.8, 6.04], [6.41, 2.87, 8.57], [0.35, 9.8, 1.56], [7.48, 0.67, 4.02], [1.4, 9.2, 4.01], [9.54, 8.27, 2.8], [0.59, 6.33, 4.49], [4.8, 1.69, 3.88], [5.01, 8.35, 10.79], [9.06, 2.35, 8.48], [4.17, 1.51, 10.5], [7.46, 4.74, 0.33], [6.24, 9.03, 6.05], [10.1, 0.71, 10.78], [0.77, 2.77, 8.06], [5.87, 0.22, 7.78], [10.03, 5.03, 1.97], [8.52, 5.62, 4.43], [1.36, 7.25, 1.3], [7.19, 0.89, 10.28], [9.8, 3.44, 5.72], [2.17, 9.31, 9.77], [3.53, 7.35, 4.77], [6.32, 2.59, 1.64], [7.79, 4.97, 6.99], [10.53, 4.14, 9.72]], "Ta": [[5.2, 4.26, 8.62], [8.55, 9.71, 3.48], [1.38, 1.11, 7.17], [1.94, 4.19, 7.27], [3.03, 3.07, 0.15], [7.89, 9.42, 7.14], [7.08, 4.95, 5.29], [1.68, 7.73, 5.06], [6.52, 2.26, 3.58], [9.28, 4.91, 0.2]], "Ti": [[5.76, 1.26, 0.47], [4.63, 10.11, 6.88], [5.26, 7.72, 9.12], [2.64, 2.84, 3.85], [2.7, 6.34, 0.41], [7.39, 1.24, 8.36], [10.6, 8.04, 1.29], [8.57, 10.24, 10.7], [6.0, 8.42, 1.47], [5.35, 8.35, 4.49], [4.13, 5.61, 5.42], [0.98, 0.01, 3.04], [2.21, 8.03, 8.56], [9.61, 1.61, 1.86], [9.81, 7.45, 9.22], [10.5, 2.25, 9.76]], "Zr": [[1.23, 10.73, 10.8], [9.53, 4.28, 7.73], [3.98, 10.7, 3.04], [5.81, 4.9, 1.51], [10.27, 4.7, 3.89], [9.16, 1.6, 5.2]]}}, "density": {"method": "The volume that VASP's r²SCAN+rVV10 gave after the learned potential's quench.", "known_error": "It was 4% from the measured density (root mean square) in 45 oxide glasses and dense films.", "g_per_cm3": 5.49}, "thermal_conductivity": {"method": "Calculated by the harmonic theory of Allen and Feldman, in r²SCAN+rVV10 without spin, by our plane-wave PAW DFT code. That relaxed the cell's atoms again at its volume, to 0.003 eV/Å, and found its force constants by perturbation theory, at 500 eV and Γ. They were interpolated to 4×4×4 wavevectors, with the long-ranged forces of the Born charges. A mode's diffusivity sums its couplings to the others by the heat flux, and we gave that sum's delta function a Gaussian's standard deviation of 1.1 meV, which is four spacings of the lower half of the modes. The modes have Bose–Einstein statistics, and the structure is frozen at every temperature. Anharmonicity, the long free paths of sound waves, any electrons' heat and a film's interfaces are left out.", "known_error": "It usually reads low, and it failed its check on films. For about 55 bulk oxide glasses at room temperature, it gave a median 0.8 of the measured value, and 0.65 to 1.1 for eight in ten. About a quarter of those were measured as diffusivities, which we multiplied by our own heat capacities. For 19 oxide and nitride films the median was 0.8 too, but that range was 0.5 to 1.6, and it predicted the changes between one laboratory's films no better than assuming none. In–Zn and In–Ga–Zn oxides read 0.45 to 0.75, and no oxide of Hf or Zr could be checked. Other temperatures are nearly unchecked, and the cold values can be much lower still, as Si₃N₄'s was at 100 K.", "at_300_k_w_per_m_k": 0.886, "along_x_y_and_z_at_300_k_w_per_m_k": [0.882, 0.863, 0.912], "by_temperature_w_per_m_k": {"100 K": 0.423, "150 K": 0.597, "200 K": 0.723, "250 K": 0.817, "300 K": 0.886, "400 K": 0.977, "500 K": 1.03, "600 K": 1.06}}, "dielectric_response": {"method": "Perturbation theory in r²SCAN+rVV10 by our DFT code, on a shifted 2×2×2 mesh, with the ions' part from the harmonic modes at Γ. One soft mode can dominate that part in a cell.", "known_error": "These weren't themselves checked against measurements. In 356 oxide cells both constants were a median 2% above those of a method in VASP, whose static constant erred by about 25% against measured oxides. That one was 1.6 to 1.8 times too high for five of nine films with much La or Zr, and only 0.4 to 0.6 of the four highest measured constants, those of Nb₂O₅, SrTa₂O₆, LaLuO₃ and a bismuth borate.", "electronic_dielectric_constant": 4.81, "static_dielectric_constant": 22.5, "mean_born_charges_e": {"O": -2.56, "Ta": 6.08, "Ti": 5.17, "Zr": 5.56}}, "run_times": ["r²SCAN+rVV10 relaxation, perturbation theory with a field and Allen–Feldman sums in our DFT code (101 atoms): 605 s on 16 vCPUs (AMD EPYC)."]}